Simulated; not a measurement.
{"formula": "CAs2O5", "space_group": "P1", "property": "one free layer's structure and bands, and the energy to peel it off the crystal", "method": {"name": "r²SCAN+rVV10", "program": "dft", "known_error": "In our tests its exfoliation energies lay within the wide scatter of measurements for three crystals and 35% under the one measurement for a fourth, the gaps of 11 monolayers were on average a fifth narrower than tunnelling spectra give on a substrate (which itself narrows them), and the ionisation energies of three dichalcogenides were within 0.15 eV of the usual values on a substrate, so that with the narrow gaps their affinities came out 0.4 to 0.6 eV too large, while wide-gap BN's ionisation energy was 1.5 eV too small."}, "notes": ["Energies are for each Å² that the layer has in the crystal.", "A layer's two faces differ, and the crystal's layers all point one way, so the free layer's energy includes that of the field across it, which the crystal lacks.", "Here k is in the reciprocal vectors of the layer's cell.", "The layer is polar, so its ionisation energies and affinities are for its lower face and then its upper one, by the heights in its structure.", "The layer's values leave out spin–orbit coupling.", "The layer was relaxed with about 14 Å of vacuum between its images, keeping its symmetry, and wasn't tested for distortions or unstable vibrations. Its cell is converged to about 0.3% by its stress, with any steps made between relaxations in fixed cells.", "The space group and the ground state are the bulk crystal's, as are the sizes of the errors in the later notes, though their warnings about the method hold for the layer too.", "The remaining notes are on the crystal's structure and ground state.", "The gap in r²SCAN+rVV10 is typically 20 to 30% too narrow, by our tests."], "caution": "Some of these results are doubtful; see the notes after them.", "structure": {"free_layer": {"layer_group_in_its_standard_setting": "p1", "cell": {"a": 4.881, "b": 5.224, "gamma": 96.56}, "columns": ["element", "x", "y", "height_Å"], "atoms": [["C", 0.9376, 0.0035, -0.602], ["As", 0.266, 0.3088, 1.04], ["As", 0.7753, 0.6764, 1.543], ["O", 0.861, 0.8795, -1.543], ["O", 0.1507, 0.1904, -0.582], ["O", 0.5798, 0.4701, 0.394], ["O", 0.8126, 0.9797, 0.666], ["O", 0.1075, 0.6039, 1.075]], "relaxed_in": "r²SCAN+rVV10"}, "bulk_crystal": {"cell": {"a": 4.555, "b": 4.905, "c": 5.516, "alpha": 93.15, "beta": 98.22, "gamma": 112.85}, "sites": [["C", "1a", 0, 0, 0], ["As", "1a", 0.0917, 0.5848, 0.6876], ["As", "1a", 0.4907, 0.0716, 0.3781], ["O", "1a", 0.0308, 0.7403, 0.9819], ["O", "1a", 0.2173, 0.2023, 0.1733], ["O", "1a", 0.1822, 0.9291, 0.5587], ["O", "1a", 0.6793, 0.4418, 0.5317], ["O", "1a", 0.7879, 0.0506, 0.8745]], "relaxed_in": "r²SCAN+rVV10", "starting_structure": "a calculated one from the Alexandria database"}}, "values": {"exfoliation_energy_meV_per_Å2": 41.8, "exfoliation_energy_meV_per_atom": 149, "exfoliation_energy_without_relaxing_the_layer_meV_per_Å2": 57.8, "layer_band_gap_eV": 4.47, "layer_gap_is_direct": false, "layer_least_direct_gap_eV": 4.58, "layer_valence_top_at": "k = (0, 0.5)", "layer_conduction_bottom_at": "k = (0.5, −0.5)", "layer_ionisation_energy_eV": [9.32, 5.71], "layer_electron_affinity_eV": [4.86, 1.25], "layer_step_in_vacuum_level_eV": 3.61, "layer_magnetic_order": "none", "layer_thickness_between_outermost_nuclei_Å": 3.09, "layer_strain_when_freed_percent": {"least": -8.7, "greatest": -2.5}, "layer_spacing_in_the_crystal_Å": 3.92, "shortest_contact_between_layers_Å": 2.78}, "ground_state": {"method": "r²SCAN+rVV10", "program": "dft", "energy_above_hull_meV_per_atom": 57, "magnetic_order": "none"}, "notes_on_the_results": {"notes": ["The layer changes its shape when it's freed, with atoms moving by up to 0.7 Å.", "Where the edges lie is less sure than the gap, since other valleys may come close.", "The layer's gap in HSE06 isn't given, since that is set up only for a layer with a gap of its own whose two faces' vacuum levels differ by under 0.5 eV.", "The shortest contact between the crystal's layers is As–O, which may be partly a chemical bond, unlike those in the van der Waals crystals of our tests.", "The remaining notes are on the crystal's structure and ground state.", "The crystal's relaxation moved far from the starting structure."]}, "run_times": {"this_property": ["r²SCAN+rVV10 single point, 11 runs (8 atoms): from 7 s to 12 s (both of those: 140 k-points) on 4 vCPUs (AMD EPYC), summing to 1.8 min.", "r²SCAN+rVV10 relaxation in a fixed cell, 10 runs (8 atoms, 20 k-points, cell with vacuum): from 9 s (7 steps) to 15 s (9 steps) on 16 vCPUs (AMD EPYC), summing to 1.9 min.", "r²SCAN+rVV10 single point with band energies, 2 runs (8 atoms, 25 k-points, cell with vacuum): 11 s (bands at 44 k-points) and 12 s (bands at 70 k-points) on 16 vCPUs (AMD EPYC).", "r²SCAN+rVV10 single point with band energies (8 atoms, 25 k-points, bands at 15 k-points, cell with vacuum): 19 s on 4 vCPUs (AMD EPYC).", "Together these used 46 vCPU-minutes."]}}